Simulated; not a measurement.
{"formula": "SrSn4Te6", "space_group": "P1", "property": "refractive index and optical absorption", "method": {"name": "r²SCAN+rVV10 by independent particles, moved to HSE06's gap, without excitons, local fields, phonons or spin–orbit coupling", "program": "dft", "known_error": "In our tests on 54 crystals with direct gaps over 1.2 eV, it missed the refractive index measured below the gap by 3% on average, while Abbe numbers were about a quarter too high, and absorption near the edge was often only half the measured."}, "notes": ["Coordinates of k are in the reciprocal axes of the conventional cell."], "caution": "Some of these results are doubtful; see the notes after them.", "structure": {"cell": {"a": 6.584, "b": 6.506, "c": 9.455, "alpha": 77.3, "beta": 76.31, "gamma": 83.43}, "sites": [["Sr", "1a", 0, 0, 0], ["Sn", "1a", 0.0875, 0.5368, 0.6503], ["Sn", "1a", 0.3386, 0.1929, 0.2315], ["Sn", "1a", 0.5983, 0.0577, 0.6539], ["Sn", "1a", 0.7262, 0.6356, 0.3169], ["Te", "1a", 0.0817, 0.5087, 0.947], ["Te", "1a", 0.1524, 0.1049, 0.6283], ["Te", "1a", 0.2738, 0.721, 0.3397], ["Te", "1a", 0.5085, 0.9309, 0.0021], ["Te", "1a", 0.6497, 0.5893, 0.6433], ["Te", "1a", 0.7489, 0.1799, 0.314]], "relaxed_in": "r²SCAN+rVV10", "starting_structure": "a calculated one from the Alexandria database"}, "values": {"refractive_index_at_long_wavelengths": 4.54, "electronic_permittivity": 20.6, "refractive_index_at_589_nm": 3.83, "refractive_index_at_589_nm_by_polarisation": {"at 31° from c": 2.43, "at 15° from a": 4.38, "at 15° from b": 4.53}, "birefringence_at_long_wavelengths": 1.945, "birefringence_at_589_nm": 2.1, "abbe_number": null, "onset_of_direct_absorption_at_1_per_μm_eV": 0.79, "onset_above_band_gap_eV": 0.37, "onset_of_direct_absorption_at_10_per_μm_eV": 0.84, "direct_absorption_at_589_nm_per_μm": 36, "efficiency_of_an_ideal_solar_cell_0.5_μm_thick_by_direct_absorption_percent": 8.5}, "ground_state": {"method": "r²SCAN+rVV10", "program": "dft", "energy_above_hull_meV_per_atom": 101, "magnetic_order": "none"}, "notes_on_the_results": {"notes": ["Every transition is moved up by 0.20 eV, which makes the least direct gap 0.79 eV, as in HSE06. The band gap in HSE06 is 0.42 eV, and without phonons nothing is absorbed between the two.", "The transition across r²SCAN+rVV10's least direct gap, at a point near k = (0.37, 0.41, 0.16), is allowed: its Kane energy 2|p|²/m is 1.41 eV, as a mean over polarisations.", "The polarisations' onsets lie close together: their spread, from where one reaches 1 per μm to where all do, is 0.04 eV.", "Up to 8 eV, the mean ε₂, smoothed by 0.1 eV, has peaks of 21 at 1.2 eV and 17 at 3.1 eV.", "Light of 589 nm lies above the direct gap, so the index there is the real part of a complex one, which we haven't tested and which can change fast with the wavelength. The mean index doesn't rise from 656 nm to 486, where it is 3.72 and 3.72, so it has no Abbe number.", "Sunlight (AM1.5G) offers 66.8 mA/cm² above the band gap of 0.42 eV, of which a film 500 nm thick on a mirror, with no reflection at its front, absorbs 54.9 by direct transitions. With only the radiative loss of a perfect absorber with that gap, a film's efficiency would be 8.5%.", "Spin–orbit coupling, which is left out, narrows the least direct gap by 0.09 eV, and may move the onsets by as much.", "The onsets share the error of HSE06's gap. In our tests on 27 semiconductors to which it gave under 1 eV, HSE06 missed the measured gap by 0.2 eV on average.", "The remaining notes are on the crystal's structure and ground state.", "The crystal's relaxation moved far from the starting structure.", "In r²SCAN+rVV10, a gap as narrow as this crystal's is often half the real one, or less."]}, "run_times": {"this_property": ["HSE06 single point with band energies, 3 runs (11 atoms, 48 k-points): from 37 s (bands at 14 k-points) to 1.8 min (bands at 11 k-points) on 32 vCPUs, summing to 3.0 min.", "r²SCAN+rVV10 single point with independent-particle optics (11 atoms, 112 k-points, 152 bands, k·p interpolation between the k-points): 46 s on 16 vCPUs (AMD EPYC).", "r²SCAN+rVV10 single point with independent-particle optics (11 atoms, 112 k-points, 1 k-point for the optics, 24 empty bands): 53 s on 16 vCPUs (AMD EPYC).", "Together these used 2.1 vCPU-hours."]}}